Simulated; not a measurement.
{"formula": "Hf3MnB7", "space_group": "Cmcm", "property": "plasma frequency and Fermi velocity", "method": {"name": "r²SCAN", "program": "The DFT code and BoltzTraP2 26.3.1", "known_error": "In our tests on 28 metals, its plasma frequencies missed the measured ones by 13% in the median and were mostly too high, most of all in the magnets Fe and FeSn, at 1.7 and 2.6 times the measured."}, "notes": ["BoltzTraP2 interpolated the bands from 1194 irreducible k-points. The sums over the Fermi surface are at 300 K, without spin–orbit coupling. The plasma frequency is Drude's, unscreened. All electrons are taken to have one mean free path λ, which isn't calculated. Correlations that make electrons heavier are left out.", "These are the figures of the magnetic order that is given, and can change much with that order.", "The remaining notes are on the crystal's structure and ground state.", "r²SCAN can give a metal moments that are too large, or that the real one lacks, and can choose the wrong order."], "caution": "The crystal's structure or ground state is in some doubt; see the notes after the results.", "structure": {"cell": {"a": 3.234, "b": 14.756, "c": 8.964}, "sites": [["Hf", "4c", 0, 0.2474, 0.25], ["Hf", "8f", 0, 0.1068, 0.5551], ["Mn", "4c", 0, 0.0488, 0.25], ["B", "4c", 0, 0.4417, 0.25], ["B", "8f", 0, 0.2733, 0.5326], ["B", "8f", 0, 0.3677, 0.6514], ["B", "8f", 0, 0.4835, 0.5931]], "relaxed_in": "r²SCAN", "starting_structure": "a calculated one from the Alexandria database"}, "values": {"plasma_frequency_eV": 3.17, "rms_fermi_velocity_1e5_m_per_s": 4.37, "resistivity_times_mean_free_path_1e-16_ohm_m2": 22.7, "lowest_plasma_frequency_eV": 2.86, "highest_plasma_frequency_eV": 3.52, "resistivity_times_mean_free_path_along_best_axis_1e-16_ohm_m2": 19.2, "resistivity_times_mean_free_path_along_worst_axis_1e-16_ohm_m2": 26.3, "spin_polarisation_of_current_percent": 2}, "ground_state": {"method": "r²SCAN", "program": "dft", "energy_above_hull_meV_per_atom": 83, "magnetic_order": "ferromagnetic", "kind_of_order_is_decided_in_this_method": false}, "notes_on_the_results": {"notes": ["The plasma frequency is 3.52 eV along a, 3.09 along c and 2.86 along b, with a root mean square of 3.17.", "The resistivity times λ is 19.2 × 10⁻¹⁶ Ω m² along a, 23.9 along c and 26.3 along b, with a harmonic mean of 22.7.", "The mean plasma frequency is 2.26 eV for the majority spin and 2.21 eV for the minority spin, which add in squares. In these sums the two spins have 0.12 and 0.08 states per eV and atom, with root-mean-square velocities of 4.06 and 4.78 × 10⁵ m/s. With one relaxation time, the current's spin polarisation is 2%, in favour of the majority spin.", "The remaining notes are on the crystal's structure and ground state.", "The magnetic order is undecided, since the lowest states are too close to rank with confidence."]}, "run_times": {"this_property": ["r²SCAN single point with band energies, 8 runs (22 atoms, 450 k-points, spin-polarised): from 78 s (bands at 88 k-points) to 3.9 min (bands at 597 k-points) on 16 vCPUs, summing to 18 min.", "BoltzTraP2, band interpolation and Boltzmann transport, 4 runs (22 atoms): from 4 s (11 bands, 88 irreducible k-points) to 15 s (11 bands, 1,194 irreducible k-points) on 4 vCPUs (AMD EPYC), summing to 32 s.", "Together these used 4.9 vCPU-hours."]}}